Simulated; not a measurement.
{"title": "A matched pair for the selective deposition of Mo: MoO₂Cl₂, with BuNH₂ as the inhibitor, on Mo(110) and on Si₃N₄", "precursor": "MoO₂Cl₂ [dichlorodioxomolybdenum]", "inhibitor": "BuNH₂ [butylamine]", "co-reactant": "H₂ [hydrogen]", "series": ["Selective deposition: MoO₂Cl₂ [dichlorodioxomolybdenum], after each inhibitor, on two surfaces. The first is bare Mo(110), and the second is amorphous Si₃N₄ with 4.3 NH₂ and 4.3 NH per nm²"], "method": "Plane-wave PAW DFT, on periodic slabs. Learned potentials quenched any glass and proposed the poses and paths, and r²SCAN+rVV10 refined the lowest, so it gives the structures, bond lengths and charges. The other functionals' energies are single points on those structures, with hybrids only where the slab has a gap. A lower pose or path may exist, and only a few sorts of first reaction were searched. On a layer those were up to three sorts at what is left of the surface, and one attack on the inhibitor.", "known_errors": "Such calculations failed our test of whether they predict a measured selectivity. A kinetic rule, which we fixed beforehand, turned their energies into a call of growth on one surface, on the other, or with no selectivity. It was right for 22 of 50 published cases (44%), where always saying “no selectivity” is right for 25. Of the 25 selective cases it got 6 and had 3 backwards, and it called 9 of the other 25 selective. Where all the functionals agreed it was right for 19 of 38. On 24 further cases it got 11, as does that same guess. This tests the slabs, the energies and that rule together, and says nothing of any one energy's accuracy. The simpler comparisons of rates that are given here weren't tested themselves, and neither they nor the methods' agreement should be read as a forecast of whether or where a film grows. Each surface is one small, ideal patch, which is taken to stay as it is. A rate is that of the most reactive site that was found, however scarce, so a face with few such sites can seem as reactive as one with many. Steps, grain boundaries, dirt, later reactions, the precursor's decomposition in the gas and the growth of nuclei are left out, so a ratio of first steps' rates isn't a film's selectivity. This method's transition states missed our check against measurements: r²SCAN+rVV10 put 18 of 19, mostly of small molecules on silicon and metals, lower against the gas than experiments do, and was off by 0.38 eV on average (76% of their mean size, or 3.7 decades in a rate at 250 °C), and rev-vdW-DF2 by 0.30 eV (59%). A second check judged r²SCAN+rVV10's mean errors by pass marks that we fixed beforehand. Its measurements are mostly of small molecules, and its desorptions mostly of weakly bound ones, near 200 K. The 55 free-energy barriers to desorption from metals were 22% off, mostly too high, which passes, but is no better than guessing one value for all (rev-vdW-DF2 was 30% off, mostly too low, and misses). Without Au and Ag r²SCAN+rVV10's error is 32%, which would miss. The 31 on bare oxides and graphite were 18% off, which passes (rev-vdW-DF2 was 29% off, and misses). The 20 prefactors of desorption were 1.5 decades off, mostly too high, which only just passes, but is no better than guessing one value for all. The 16 free-energy barriers to a first reaction on metals were 26% off, mostly too low, which misses (rev-vdW-DF2 was 26% off, mostly too low, and misses). The 14 free-energy barriers to a layer's decomposition on metals were 51% off, mostly too high, which misses, and is no better than guessing one value for all (rev-vdW-DF2 was 50% off, and misses). The worst was four times too high, in a perfect layer that left its fragments no free site, and 3 more layers gave no value. The 10 chances that a precursor reacts at a collision were 4.2 decades off, too high in 8, which misses, and is no better than guessing one value for all (rev-vdW-DF2 was 4.0 decades off, too high in 8, and misses). About half of those references are our estimates from the dose that saturates a face, whereas the calculation is for its best site. The 12 chances that H₂ or CH₄ reacts at a collision with a metal were 1.6 decades off, too high in 12, which passes (rev-vdW-DF2 was 1.0 decades off, too high in 10, and passes). The 43 full layers' densities were 27% off, which misses. On metals the outcome was right for 42 of 43 molecules that react on heating, and 18 of 27 that leave whole, which misses. Another 5 of its slowest cases hadn't ended. No rate was checked for a precursor of Mo, Ru or Hf, on a native oxide, or for any precursor on a layer. The Si₃N₄ slab isn't in its lowest form. The values here count from the slab as it was prepared, unless they say otherwise.", "definitions": "Energies are electronic ones, in eV, with no zero-point term. A binding energy, a top and a reaction energy count from the surface and the molecule apart, and are negative where they lie lower. A reaction's top is its highest saddle, or what stands in for one, and its products may lie higher still. Its barrier is that top above the whole molecule's bound state, as it's given. No barrier was searched between that state and the gas or a path's start, so the desorption barrier is taken as the binding's size. A reaction's values are those of the site where its path was followed, and its product may lie lower at another. A table of the fastest reaction's rates takes each method's own fastest at each temperature. But on a layer each reaction's way in from the gas was followed too, and gives the top where it's the harder step. A layer's loss counts from the intact layer, with any co-reactant apart. It's that of one of the better-held molecules, so a weaker one may go sooner, and the last ones later. A method that has no value for it is given r²SCAN+rVV10's in the fates. Those and the uptakes are a freshly dosed layer's, before any co-reactant. A star marks what is bound to the surface, and ·H a molecule or ligand that has taken up a hydrogen.", "rates": {"about": "Rates are by transition-state theory, from each named method's energies on r²SCAN+rVV10's structures, with a value for each temperature. The spread is the range of the methods' logarithms. rev-vdW-DF2 and optB88-vdW are close kin, so their agreement shows little. Gases are ideal, with their translation, rigid rotation, symmetry number and spin. Calculated vibrations are r²SCAN+rVV10's harmonic ones, of the whole molecule and of the surface's light atoms that it engages. A small imaginary one counts as real, and any under 50 cm⁻¹ is raised to that. Vibrations from the clean face are r²SCAN+rVV10's harmonic ones for the same sort of state without the inhibitor, so they leave out any entropy that crowding takes. Estimated vibrations come from a rule of ours, which turns a gas's rigid motions into soft vibrations and is fitted to calculated ones, so their prefactors are only typical ones. On 919 calculated states, most of them outside that fit, it misses the free energy's thermal part by 12% on average (about 13-fold in a rate at 280 °C), and by far more with bulky ligands, so it's shifted to match a like calculated state where there is one. Every site is taken to cover 0.2 nm², to match the calculated one, to ignore its neighbours and to trap each molecule that strikes it while it's empty. Desorption follows from that by detailed balance. “At once” marks a constant over kT/h, about 10¹³ s⁻¹, where this theory fails and no spread is given. A reaction's rate is how fast an unreacted site is converted for good, if that were its only reaction. A product can fall back until its by-product leaves, or until a further step uses it up, which is assumed to take a second. Only the time that a site spends unreacted is counted, unless a reaction's note says otherwise, so a rate can exceed that step's. A reaction with no barrier, whose product lies below the bound molecule, is taken straight from the gas, with no wait as that molecule, so its rate is an upper limit. A layer's group that leaves as a molecule counts as lost only once it's in the gas. An H atom that splits off an arriving molecule on a metal is assumed not to return. The rate includes the wait for a molecule, so it can't exceed the collisions, and methods that all reach that limit may still differ on the barrier. Tunnelling, other conformers and a weakly bound molecule's free gliding are left out, so the spread isn't the whole error. These are single steps on an ideal face, and not rates of growth.", "celsius": [250, 400, 550], "pressures_Pa": {"precursor": 10, "inhibitor": 100, "co-reactant": 100}}, "surfaces": {"Mo(110)": {"is": "bare Mo(110)", "work_function_eV": {"r²SCAN+rVV10": 4.74}}, "Si₃N₄": {"is": "amorphous Si₃N₄ with 4.3 NH₂ and 4.3 NH per nm²", "note": "This is one patch of 1.2 nm² of one glass, whose sites differ from each other and from other patches'. Its top has tetrahedra that share an edge, which may be unusually reactive.", "slab's_band_edges_from_the_vacuum_eV": {"r²SCAN+rVV10": {"highest_filled": -4.53, "lowest_empty": -0.76}, "HSE06-D3(BJ)": {"highest_filled": -5.15, "lowest_empty": -0.75}}}}, "precursor_on_the_clean_surfaces": {"Mo(110)": {"cell": "1.12 nm², 64 atoms before the gas, 3×3 k-points and 540 eV", "doubts": ["Some of these results are doubtful; see the notes after them."], "whole_molecule": {"held_by": "4 bonds between its Mo and the face's Mo, 4 bonds between its O and the face's Mo and 5 bonds between its Cl and the face's Mo", "shortest_distances_Å": {"its Mo to the face's Mo": 2.39, "its O to the face's Mo": 1.91, "its Cl to the face's Mo": 2.51}, "its_most_stretched_bond": "Mo–Cl, by 27%", "bader_charge_of_the_bound_molecule_e": -2.42, "binding_energy_eV": {"r²SCAN+rVV10": -5.06, "rev-vdW-DF2": -4.54, "optB88-vdW": -4.52, "spread": "0.54 eV (11%)"}, "vibrations": "calculated", "desorption": {"log10_prefactor_per_second_at_400_C": 17.6, "log10_rate_constant_per_second": {"r²SCAN+rVV10": [-30.1, -19.5, -12.7], "rev-vdW-DF2": [-25.1, -15.5, -9.5], "optB88-vdW": [-24.9, -15.4, -9.4], "spread": [5.2, 4.1, 3.3]}}}, "fastest_reaction_by_r²SCAN+rVV10_at_400_C": {"equation": "MoO₂Cl₂ → MoO₂Cl* + Cl*", "doubts": ["Some of these results are doubtful; see the notes after them."], "sort": "scission of its Mo–Cl bond", "bader_charge_of_the_gas's_atoms_at_its_end_e": -2.71, "reaction_energy_eV": {"r²SCAN+rVV10": -5.98, "rev-vdW-DF2": -5.35, "optB88-vdW": -5.3, "spread": "0.68 eV (11%)"}, "vibrations": "calculated", "notes_on_the_results": {"doubts": ["No barrier was found on the path to its product, so its rate is an upper limit.", "Its reaction energy is that of a lower form of the product, to which no way was calculated."]}}, "other_reactions": [{"equation": "MoO₂Cl₂ → MoOCl* + O* + Cl*, in which further bonds part too", "doubts": ["Some of these results are doubtful; see the notes after them."], "r²SCAN+rVV10": {"reaction_energy_eV": -6.15}, "notes_on_the_results": {"doubts": ["Another proposed path, which might be lower, came to nothing in DFT.", "One of its bonds parts where no saddle was located, so its saddle is that of another stage.", "Bonds other than its own changed too, and the energies include that."]}}], "notes_on_the_results": {"doubts": ["The bound molecule has a bond far longer than in the gas (Mo–Cl, by 27%), so it's only loosely called whole.", "The single point of the bound molecule has a force of 0.18 eV/Å, where the run that made its structure had 0.02. That run had no spin, and the single point has moments."]}}, "Si₃N₄": "It isn't given here."}, "inhibitor_on_the_clean_surfaces": {"Mo(110)": {"cell": "1.12 nm², 64 atoms before the gas, 3×3 k-points and 510 eV", "whole_molecule": {"held_by": "1 bond between its N and the face's Mo", "shortest_distances_Å": {"its N to the face's Mo": 2.3}, "bader_charge_of_the_bound_molecule_e": -0.02, "binding_energy_eV": {"r²SCAN+rVV10": -1.66, "rev-vdW-DF2": -1.5, "optB88-vdW": -1.57, "spread": "0.16 eV (10%)"}, "vibrations": "calculated", "desorption": {"log10_prefactor_per_second_at_400_C": 17.6, "log10_rate_constant_per_second": {"r²SCAN+rVV10": [2.6, 5.9, 8.0], "rev-vdW-DF2": [4.1, 7.1, 9.0], "optB88-vdW": [3.5, 6.7, 8.6], "spread": [1.5, 1.2, 1.0]}}}, "fastest_reaction_by_r²SCAN+rVV10_at_400_C": {"equation": "BuNH₂ → C₄H₁₀N* + H*, by C–H scission", "doubts": ["Some of these results are doubtful; see the notes after them."], "sort": "scission of one of its C–H bonds", "lengths_at_its_top_Å": {"C–H, parting": 1.52}, "bader_charge_of_the_gas's_atoms_at_its_end_e": -1.0, "vibrations": "calculated", "log10_prefactor_per_second_at_400_C": 12.5, "notes_on_the_results": {"doubts": ["By r²SCAN+rVV10 at 400 °C its H could return within a second, so its rate holds only if that H is carried off."]}}, "other_reactions": [{"equation": "BuNH₂ → C₄H₁₀N* + H*, by N–H scission"}]}, "Si₃N₄": {"cell": "1.16 nm², 105 atoms before the gas, 1×1 k-points and 510 eV", "whole_molecule": {"held_by": "1 bond between its N and the face's Si and 1 hydrogen bond between its H and the face's N", "shortest_distances_Å": {"its N to the face's Si": 2.08, "its H to the face's N": 2.15}, "bader_charge_of_the_bound_molecule_e": 0.0, "binding_energy_eV": {"r²SCAN+rVV10": -0.91, "rev-vdW-DF2": -0.82, "optB88-vdW": -0.95, "HSE06-D3(BJ)": -0.92, "ωB97M-V": -0.92, "spread": "0.13 eV (14%)"}, "vibrations": "calculated", "desorption": {"log10_prefactor_per_second_at_400_C": 18.2, "log10_rate_constant_per_second": {"r²SCAN+rVV10": [11.0, 12.6, "at once"], "rev-vdW-DF2": [11.9, "at once", "at once"], "optB88-vdW": [10.6, 12.3, "at once"], "HSE06-D3(BJ)": [11.0, 12.6, "at once"], "ωB97M-V": [10.9, 12.6, "at once"], "spread": [1.3, null, null]}}}, "fastest_reaction_by_r²SCAN+rVV10_at_400_C": {"equation": "BuNH₂ → C₄H₁₁N*, with new covalent bonds, with further changes of bonds", "doubts": ["Some of these results are doubtful; see the notes after them."], "sort": "a reaction in which the face's N–Si bond parts", "lengths_at_its_top_Å": {"N–Si, parting": 2.35, "N–Si, forming": 2.24}, "bader_charge_of_the_gas's_atoms_at_its_end_e": -0.01, "vibrations": "calculated", "log10_prefactor_per_second_at_400_C": 13.2, "notes_on_the_results": {"doubts": ["By r²SCAN+rVV10 at 400 °C its product mostly falls back, so its rate rests on the assumed further step, and would be higher if that is quicker.", "Bonds other than its own changed too, and the energies include that.", "Its reaction energy is that of a lower form of the product, to which no way was calculated."]}}, "other_reactions": [{"equation": "BuNH₂ → C₄H₁₀N* + H*, by N–H scission, opening one of the face's Si–N bonds", "notes_on_the_results": {"doubts": ["At 400 °C its product mostly falls back."]}}, {"equation": "NH₂* + BuNH₂ → C₄H₁₀N* + NH₃", "doubts": ["Some of these results are doubtful; see the notes after them."], "r²SCAN+rVV10": {"reaction_energy_with_the_by_product_in_the_gas_eV": -0.2}, "notes_on_the_results": {"doubts": ["A stretch of its way has no located saddle, and a higher one may lie there."]}}]}}, "inhibitor_layers": {"Mo(110)": {"form": "a layer of C₄H₁₀N from BuNH₂, held by N–Mo bonds (BuNH₂ → C₄H₁₀N* + ½ H₂)", "molecules_in_the_cell": 9, "molecules_per_nm2": 5.9, "height_Å": 7.3, "bonds_to_the_face": {"N–Mo": {"for_each_molecule": 2.0, "mean_Å": 2.19}}, "share_of_the_face_hidden_from_above": 1.0, "widest_opening_from_above_Å": 0.1, "widest_opening_with_one_missing_Å": 0.8, "energy_of_adding_the_first_eV": {"r²SCAN+rVV10": -1.77, "rev-vdW-DF2": -1.66, "optB88-vdW": -1.71, "spread": "0.11 eV (6%)"}, "loss_by_heat": {"equation": "C₄H₁₀N* → C₄H₉* + HN*", "doubts": ["Some of these results are doubtful; see the notes after them."], "reaction_energy_eV": {"r²SCAN+rVV10": -0.58, "rev-vdW-DF2": -0.39, "optB88-vdW": -0.3, "spread": "0.28 eV (48%)"}, "vibrations": "calculated and estimated", "log10_rate_of_crossing_its_top_per_molecule_per_second": {"r²SCAN+rVV10": [1.2, 4.1, 5.9], "rev-vdW-DF2": [1.8, 4.5, 6.2], "optB88-vdW": [1.5, 4.3, 6.0], "spread": [0.6, 0.4, 0.3]}, "notes_on_the_results": {"doubts": ["In C₄H₁₀N* → C₄H₉* + HN* nothing was followed to the gas. Its products were reached by no joined path, and may still lie far above their lowest places. So the molecule may decompose nearly as fast as it crosses that top.", "Its reaction energy is that of a lower form of the product, to which no way was calculated.", "The layer is crowded, in that its weakest molecule gains 0.5 eV less than a lone one in r²SCAN+rVV10. Any one molecule's loss can relieve that, so a fast loss may only thin the layer.", "The products of C₄H₁₀N* → C₄H₉* + HN* were found at another of the layer's molecules than its top, and are listed with the first one's numbers."]}}}, "Si₃N₄": {"doubts": ["Some of these results are doubtful; see the notes after them."], "height_Å": 4.5, "bonds_to_the_face": {"N–Si": {"for_each_molecule": 1.0, "mean_Å": 2.02}}, "hydrogen_bonds": {"its N–H to the face's N": {"for_each_molecule": 1.0, "mean_Å": 2.07}}, "share_of_the_face_hidden_from_above": 0.51, "widest_opening_from_above_Å": 5.2, "widest_opening_with_one_missing_Å": 8.0, "face's_protons_left_in_the_cell": {"N–H": 15}, "energy_of_adding_the_first_eV": {"r²SCAN+rVV10": -1.47, "rev-vdW-DF2": -1.35, "optB88-vdW": -1.51, "HSE06-D3(BJ)": -1.39, "ωB97M-V": -1.4, "spread": "0.16 eV (11%)"}, "loss_by_heat": {"equation": "C₄H₁₁N* → C₄H₈ + H₂N* + H*", "doubts": ["Some of these results are doubtful; see the notes after them."], "reaction_energy_with_the_by_product_in_the_gas_eV": {"r²SCAN+rVV10": 0.42, "rev-vdW-DF2": 0.4, "optB88-vdW": 0.5, "HSE06-D3(BJ)": 0.58, "ωB97M-V": 0.41, "spread": "0.18 eV (43%)"}, "vibrations": "calculated", "log10_rate_per_molecule_per_second": {"r²SCAN+rVV10": [-2.3, 1.0, 3.1], "rev-vdW-DF2": [-1.9, 1.3, 3.3], "optB88-vdW": [-2.1, 1.1, 3.2], "HSE06-D3(BJ)": [-3.4, 0.1, 2.4], "ωB97M-V": [-3.1, 0.3, 2.5], "spread": [1.5, 1.2, 0.9]}, "notes_on_the_results": {"doubts": ["Another proposed path, which might be lower, came to nothing in DFT.", "The layer is crowded, in that its weakest molecule gains 0.8 eV less than a lone one in r²SCAN+rVV10. Any one molecule's loss can relieve that, so a fast loss may only thin the layer."]}}, "notes_on_the_results": {"doubts": ["The layer that we call full hides 51% of the face, not counting the face's own groups, and has an opening 5.2 Å wide. Molecules in another form might fill that."]}}}, "precursor_on_a_full_layer": {"Mo(110)": {"note": "These take the layer as given, though r²SCAN+rVV10 doesn't show it to stay at 250 or 400 or 550 °C.", "cell": "1.54 nm², with 223 atoms in the slab and its layer, 2×2 k-points and a cutoff of 540 eV", "doubts": ["Some of these results are doubtful; see the notes after them."], "not_searched": ["The products of scission of its Mo–O bond didn't keep their bonds as DFT relaxed them."], "whole_molecule": {"held_by": "the charge that it has traded with the surface, with no bond or hydrogen bond, going by distances", "shortest_distances_Å": {"its Mo to an inhibitor's H": 3.06}, "height_of_its_Mo_above_the_undisturbed_layer's_highest_heavy_atom_Å": 2.5, "bader_charge_of_the_bound_molecule_e": -0.42, "binding_energy_eV": {"r²SCAN+rVV10": -0.73, "rev-vdW-DF2": -0.63, "optB88-vdW": -0.78, "spread": "0.15 eV (21%)"}, "vibrations": "estimated", "desorption": {"log10_prefactor_per_second_at_400_C": 16.4, "log10_rate_constant_per_second": {"r²SCAN+rVV10": [10.8, 12.0, 12.8], "rev-vdW-DF2": [11.8, 12.8, "at once"], "optB88-vdW": [10.3, 11.7, 12.5], "spread": [1.5, 1.1, null]}}}, "notes_on_the_results": {"doubts": ["The whole precursor binds more strongly once it has entered between the inhibitors, which is listed as a reaction.", "The bound precursor is partly or wholly an ion, with no bond to the face or the layer. Such ions repel, so this binding holds only for about one to a cell, and doesn't show that they would fill the sites. No hybrid checked that transfer of charge, which semilocal functionals tend to overstate."]}}, "Si₃N₄": {"note": "These take the layer as given, though r²SCAN+rVV10 doesn't show it to stay at 400 or 550 °C.", "cell": "1.16 nm², with 137 atoms in the slab and its layer, 1×1 k-points and a cutoff of 540 eV", "whole_molecule": {"held_by": "bonding of its Mo to the face's N, hydrogen bonding of its O to an inhibitor's H and hydrogen bonding of its O to the face's H", "shortest_distances_Å": {"its O to the face's H": 2.27, "its O to an inhibitor's H": 2.04, "its Mo to the face's N": 2.22}, "height_of_its_Mo_above_the_undisturbed_layer's_highest_heavy_atom_Å": -0.8, "bader_charge_of_the_bound_molecule_e": -0.27, "binding_energy_eV": {"r²SCAN+rVV10": -1.83, "rev-vdW-DF2": -1.63, "optB88-vdW": -1.85, "HSE06-D3(BJ)": -1.96, "spread": "0.33 eV (18%)"}, "vibrations": "estimated", "desorption": {"log10_prefactor_per_second_at_400_C": 16.9, "log10_rate_constant_per_second": {"r²SCAN+rVV10": [0.1, 3.9, 6.2], "rev-vdW-DF2": [2.0, 5.3, 7.4], "optB88-vdW": [-0.1, 3.7, 6.1], "HSE06-D3(BJ)": [-1.2, 2.9, 5.4], "spread": [3.2, 2.4, 2.0]}}}, "fastest_reaction_by_r²SCAN+rVV10_at_400_C": {"equation": "[C₄H₁₁N]* + MoO₂Cl₂ → [C₄H₁₁N]·MoO₂Cl₂, where the inhibitor's group is in square brackets", "doubts": ["Some of these results are doubtful; see the notes after them."], "sort": "an attack at the N that anchors the whole inhibitor, which it carries off", "lengths_at_its_top_Å": {"N–Si, parting": 3.05, "Mo–N, forming": 4.79}, "reaction_energy_with_the_by_product_in_the_gas_eV": {"r²SCAN+rVV10": -0.37, "rev-vdW-DF2": -0.29, "optB88-vdW": -0.18, "HSE06-D3(BJ)": -0.29, "spread": "0.19 eV (51%)"}, "desorption_barrier_of_the_by_product_eV": {"r²SCAN+rVV10": 1.18, "rev-vdW-DF2": 1.06, "optB88-vdW": 1.4, "HSE06-D3(BJ)": 1.37, "spread": "0.34 eV (29%)"}, "vibrations": "calculated and estimated", "log10_prefactor_per_second_at_400_C": 13.2, "notes_on_the_results": {"doubts": ["Its saddle wasn't followed down to the reactants and the products."]}}, "other_reactions": [{"equation": "N–H* + MoO₂Cl₂ → N–MoO₂Cl* + HCl", "doubts": ["Some of these results are doubtful; see the notes after them."], "r²SCAN+rVV10": {"reaction_energy_with_the_by_product_in_the_gas_eV": -0.25}, "notes_on_the_results": {"doubts": ["Its saddle wasn't followed down to the reactants and the products.", "In the learned potential its products didn't keep the equation's bonds while they lay together on the surface, so only their energy apart is given."]}}]}}, "precursor_on_a_layer_with_one_molecule_missing": {"Mo(110)": {"note": "These take the layer as given, though r²SCAN+rVV10 doesn't show it to stay at 250 or 400 or 550 °C.", "cell": "1.54 nm², with 208 atoms in the slab and its layer, 2×2 k-points and a cutoff of 540 eV", "doubts": ["Some of these results are doubtful; see the notes after them."], "whole_molecule": {"held_by": "the charge that it has traded with the surface, with no bond or hydrogen bond, going by distances", "shortest_distances_Å": {"its O to an inhibitor's H": 2.37}, "height_of_its_Mo_above_the_undisturbed_layer's_highest_heavy_atom_Å": 1.0, "bader_charge_of_the_bound_molecule_e": -0.53, "binding_energy_eV": {"r²SCAN+rVV10": -0.98, "rev-vdW-DF2": -0.82, "optB88-vdW": -1.03, "spread": "0.21 eV (21%)"}, "vibrations": "estimated", "desorption": {"log10_prefactor_per_second_at_400_C": 16.4, "log10_rate_constant_per_second": {"r²SCAN+rVV10": [8.4, 10.2, 11.3], "rev-vdW-DF2": [9.9, 11.4, 12.3], "optB88-vdW": [7.9, 9.8, 11.0], "spread": [2.0, 1.6, 1.3]}}}, "notes_on_the_results": {"doubts": ["The whole precursor binds more strongly once it has entered between the inhibitors, which is listed as a reaction.", "The bound precursor is partly or wholly an ion, with no bond to the face or the layer. Such ions repel, so this binding holds only for about one to a cell, and doesn't show that they would fill the sites. No hybrid checked that transfer of charge, which semilocal functionals tend to overstate."]}}, "Si₃N₄": {"note": "These take the layer as given, though r²SCAN+rVV10 doesn't show it to stay at 400 or 550 °C.", "cell": "1.16 nm², with 121 atoms in the slab and its layer, 1×1 k-points and a cutoff of 540 eV", "whole_molecule": {"held_by": "bonding of its Mo to the face's N, hydrogen bonding of its O to the face's H and hydrogen bonding of its Cl to the face's H", "shortest_distances_Å": {"its O to the face's H": 1.81, "its Mo to the face's N": 2.25}, "height_of_its_Mo_above_the_undisturbed_layer's_highest_heavy_atom_Å": -1.4, "bader_charge_of_the_bound_molecule_e": -0.27, "binding_energy_eV": {"r²SCAN+rVV10": -1.69, "rev-vdW-DF2": -1.48, "optB88-vdW": -1.67, "HSE06-D3(BJ)": -1.87, "spread": "0.39 eV (23%)"}, "vibrations": "estimated", "desorption": {"log10_prefactor_per_second_at_400_C": 17.3, "log10_rate_constant_per_second": {"r²SCAN+rVV10": [2.4, 5.7, 7.8], "rev-vdW-DF2": [4.4, 7.3, 9.1], "optB88-vdW": [2.5, 5.9, 7.9], "HSE06-D3(BJ)": [0.6, 4.3, 6.7], "spread": [3.8, 3.0, 2.4]}}}, "other_reactions": [{"equation": "N–H* + MoO₂Cl₂ → N–MoO₂Cl* + HCl", "doubts": ["Some of these results are doubtful; see the notes after them."], "r²SCAN+rVV10": {"reaction_energy_with_the_by_product_in_the_gas_eV": -0.37}, "notes_on_the_results": {"doubts": ["Other bonds changed too, or an inhibitor was pushed up, and the energies include that."]}}, {"equation": "[C₄H₁₁N]* + MoO₂Cl₂ → [C₄H₁₁N]·MoO₂Cl₂, where the inhibitor's group is in square brackets", "r²SCAN+rVV10": {"reaction_energy_with_the_by_product_in_the_gas_eV": 0.75}, "notes_on_the_results": {"doubts": ["The search met a form of the layer that lies 0.36 eV below the one that it was given, and its energies count from that."]}}]}}, "comparison": {"about": "These are calculated steps on ideal slabs, and no forecast of whether or where a film grows, even where the methods agree. A rule that we built on such steps called 22 of 50 published cases of selective deposition rightly (44%), where always saying “no selectivity” gets 25. What follows comes from the same states as the rates above. The precursor's uptake is how often an empty site gains it for at least a second. Where the bound molecule stays that long, every collision is assumed to count, less any that a calculated saddle before that state turns back. Otherwise it's the collisions times the chance of its likeliest reaction that leaves its central atom there. It has a range where a product can fall back or carry that atom off, or where the whole molecule, if it ignored its neighbours, would fill most sites but leaves within a second, as the further step that uses that state up takes a second or no time. Where r²SCAN+rVV10 has a by-product leave within that second, its calculated exit is the further step, and gives no range. By our own criterion the inhibitor stays where a lone molecule takes the layer's form within 100 s at 100 Pa, and then can't return to the gas within a second. A form that loses an H to a metal, or an acidic one to a bare metallic nitride's N or a metal's adsorbed O (whose hop to the metal is assumed), stays instead unless it's over 0.2 eV uphill in free energy, with that H adsorbed or gone as H₂ at 0.1 Pa, and always where we lack the H's energy. The layer is then taken to be complete, unless heat removes one of its molecules, or takes one over the top of a scission on a metal (other than a β hydrogen's), within a second, which may only thin it, and the precursor then has no rate. Nor has it where a form that wouldn't last crosses such a top, or loses one of two fragments other than H, sooner than it returns to the gas. Otherwise, where no form stays the surface is taken to be clean, though a few molecules may still break there, and where only another form does, whose layer wasn't calculated, the precursor has no rate. A layer is full by our own cut-off on what a further molecule gains, and a missing molecule's site is as it was before the inhibitor came. Further bonds, cross-links and reactions of a molecule's leftover ligands are left out, and only a few sorts of loss were searched. A form that has given off a by-product is assumed not to return, though on a hydroxylated oxide it might, by taking a neighbouring OH's proton.", "the_inhibitor's_fate": {"Mo(110)": {"r²SCAN+rVV10": ["thins or decomposes", "thins or decomposes", "thins or decomposes"], "rev-vdW-DF2": ["thins or decomposes", "thins or decomposes", "thins or decomposes"], "optB88-vdW": ["thins or decomposes", "thins or decomposes", "thins or decomposes"]}, "Si₃N₄": {"r²SCAN+rVV10": ["stays but may not fill its layer", "doesn't stay", "doesn't stay but may change the face"], "rev-vdW-DF2": ["reacts too slowly to stay", "doesn't stay", "doesn't stay"], "optB88-vdW": ["stays but may not fill its layer", "doesn't stay but may change the face", "doesn't stay but may change the face"], "HSE06-D3(BJ)": ["reacts too slowly to stay", "doesn't stay", "doesn't stay"], "ωB97M-V": ["reacts too slowly to stay", "doesn't stay", "doesn't stay"]}}, "at_400_C": {"the inhibitor": "By r²SCAN+rVV10, on Mo(110) the inhibitor thins or decomposes, and on Si₃N₄ it doesn't stay. On Mo(110) heat breaks up a better-held molecule of the layer in very roughly 10^-4 s (C₄H₁₀N* → C₄H₉* + HN*, -0.6 eV), though its fragments may rejoin. What that leaves can differ from the calculated gap."}}, "run_times": {"about": "Measured hours of all the calculations that this pair draws on, most of which other records share. A card is a GPU.", "programs": ["dft", "dft", "PET-MAD-S 1.6.0", "dft-python", "simple-dftd3 1.7"], "r²SCAN+rVV10": {"core_hours": 2655.33}, "rev-vdW-DF2": {"core_hours": 338.03}, "optB88-vdW": {"core_hours": 296.41}, "HSE06-D3(BJ)": {"core_hours": 19.26, "card_hours": 0.13}, "ωB97M-V": {"core_hours": 11.74, "card_hours": 0.11}, "searches, and other runs": {"core_hours": 827.55, "card_hours": 0.26}}}